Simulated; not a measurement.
{"formula": "NiAl2O4", "space_group": "Imma", "property": "band gap and magnetic moments under pressure", "method": {"name": "r²SCAN+U (U = 2.4 eV on Ni), from cells of slightly less and more volume with the shape and atoms relaxed, at 0 K", "program": "dft", "known_error": "In our tests of r²SCAN on nine mostly stiff crystals without moments, the gap's dE/d ln V was on average 1.0 eV from the measured one and its dE/dP 7 meV per GPa, though a soft crystal's error per GPa can be many times that, and those tests say nothing of a magnet's slopes."}, "notes": ["The remaining notes are on the crystal's structure and ground state.", "In our tests on oxides of divalent Mn or Ni, the gap in r²SCAN with a U was mostly too narrow, by up to 1.8 eV.", "r²SCAN+U can choose the wrong magnetic order, or give one to a crystal that really has none."], "caution": "Some of these results are doubtful; see the notes after them.", "values": {"gap_slope_with_pressure_meV_per_GPa": null, "gap_slope_with_log_volume_eV": null, "least_direct_gap_slope_with_log_volume_eV": null, "log_moment_slope_with_log_volume": 0.01, "hydrostatic_bulk_modulus_GPa": 226}, "structure": {"cell": {"a": 5.627, "b": 5.735, "c": 8.066}, "sites": [["Ni", "4c", 0.25, 0.25, 0.25], ["Al", "4a", 0, 0, 0], ["Al", "4e", 0, 0.25, 0.6328], ["O", "8h", 0, 0.0029, 0.7662], ["O", "8i", 0.2347, 0.25, 0.9961]], "relaxed_in": "r²SCAN+U (U = 2.4 eV on Ni)", "starting_structure": "a calculated one from the Alexandria database"}, "ground_state": {"method": "r²SCAN+U", "program": "dft", "energy_above_hull_meV_per_atom": 20, "band_gap_eV": 4.04, "magnetic_order": "antiferromagnetic"}, "notes_on_the_results": {"notes": ["With 2% less and more volume (steps of 0.02 in ln V), and the shape and atoms relaxed, in the same magnetic order, the pressure changes by +4.71 and −4.34 GPa, which is a bulk modulus of 226 GPa. Each 1% of volume changes a by 0.36%, b by 0.34% and c by 0.30%.", "The r²SCAN+U gap changes by +5 meV when squeezed and by −78 meV when stretched. Those make no single slope. The squeezed side alone gives a dE/d ln V of −0.27 eV and the stretched side −3.88, and neither counts as a result.", "The least direct gap changes by +44 meV when squeezed and by −87 meV when stretched. Those make no single slope. The squeezed side alone gives a dE/d ln V of −2.21 eV and the stretched side −4.36, and neither counts as a result.", "The integral of the spin density's size, which is 0.29 μB per atom, changes by −0.02% when squeezed and by +0.02% when stretched, so d ln m/d ln V is 0.01.", "The remaining notes are on the crystal's structure and ground state.", "The crystal lies 20 meV per atom above another structure of this formula, one from OQMD in space group P4_122."]}, "run_times": {"this_property": ["r²SCAN+U relaxation in a fixed cell, 6 runs (28 atoms, 150 k-points, spin-polarised): from 16 s to 33 s (both of those: 2 steps) on 16 vCPUs (AMD EPYC), summing to 2.7 min.", "r²SCAN+U single point with band energies, 3 runs (28 atoms, 150 k-points, bands at 48 k-points, spin-polarised): 20 to 24 s each on 16 vCPUs (AMD EPYC), summing to 66 s.", "Together these used 61 vCPU-minutes."]}}